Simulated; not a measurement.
{"formula": "CaLa2SiN", "space_group": "P4/mmm", "property": "optical response and colour of a metal", "method": {"name": "r²SCAN", "program": "dft", "known_error": "In our tests on 21 metals, its reflectance near 633 nm missed the measured one by 4 percentage points in the median, but by 19 to 28 in copper, TiN and AuAl₂, and in an earlier test by 38 in VN."}, "notes": ["The spectrum is that of independent particles, without local fields or spin–orbit coupling. The free electrons' damping isn't calculated, but taken as 0.1 eV. The transitions between bands are smeared by 0.1 eV, and their lifetimes, which would smooth peaks and dips, are left out.", "A reflectance is a flat surface's at normal incidence, and the colour is that of its mirror reflection in daylight. They and ε are means over polarisations. The film is free-standing and has that mean ε, and the sunlight is AM1.5G. The sphere is far smaller than the wavelength, and a value for a range is a mean over photon energy.", "r²SCAN misplaces the f levels of La, so the transitions from or to them are unreliable.", "The lowest plasmon is taken as the first energy at which ε₁ rises through zero with an ε₂ under 2, or under 5 if that zero is sharp. The strongest peak of energy loss can lie far higher. Over 8 eV ε₁ often grazes zero, so the plasmon can be many eV wide, and another zero could have counted. Its energy hasn't been tested against measurement."], "structure": {"cell": {"a": 5.018, "c": 4.795}, "sites": [["Ca", "1a", 0, 0, 0], ["La", "2e", 0, 0.5, 0.5], ["Si", "1c", 0.5, 0.5, 0], ["N", "1b", 0, 0, 0.5]], "relaxed_in": "r²SCAN", "starting_structure": "a calculated one from the Alexandria database"}, "values": {"unscreened_plasma_energy_of_free_electrons_eV": 3.38, "least_unscreened_plasma_energy_over_polarisations_eV": 3.29, "polarisation_of_plasmon_and_onset": "none, as they are those of the mean ε", "lowest_plasmon_eV": 11.74, "interband_onset_eV": null, "reflectance_percent": {"450 nm": 44, "550 nm": 38, "633 nm": 38, "650 nm": 37}, "permittivity_at_633_nm": {"ε1": 8.1, "ε2": 11}, "interband_ε2": {"0.5 eV": 16, "0.75 eV": 11, "1 eV": 9.1, "1.25 eV": 7.0, "1.5 eV": 7.3, "2 eV": 11, "3 eV": 12, "5 eV": 8.2}, "colour_CIELAB": {"L*": 68, "a*": 1, "b*": -5, "C*": 5}, "sunlight_absorbed_by_an_opaque_piece_percent": 59, "daylight_through_a_10_nm_film_percent": 36, "width_of_hyperbolic_range_eV": 0.0, "absorption_of_a_small_sphere_in_water_um2_per_um3": {"400 to 700 nm": 14, "700 to 1350 nm": 9.1}, "mean_interband_ε2_from_800_to_2500_nm": 9.4}, "ground_state": {"method": "r²SCAN", "program": "dft", "energy_above_hull_meV_per_atom": 45, "magnetic_order": "none"}, "notes_on_the_results": {"notes": ["The free electrons' plasma energy is 3.38 eV (3.4 across c and 3.3 along c). The mean ε₁ first rises through zero at 1.10 eV, but with an ε₂ of 8.6 that is too damped to count as a plasmon. The lowest zero that is sharp, or has little loss, is the plasmon at 11.74 eV. By axis, the lowest plasmons are: none under 8 eV (a zero at 1.11 eV is too damped) across c and 7.07 eV (a zero at 1.10 eV is too damped) along c.", "Up to 8 eV, the mean ε₂ of the transitions between bands has a local peak of 14 at 2.7 eV. It is already over 1 at 0.3 eV, the lowest energy that is looked at, so no onset is given. A clear window, in which it stays under 1 just above the plasmon, is looked for only where the plasmon lies under 5 eV.", "At 633 nm, depending on the polarisation, it reflects 39% across c and 35% along c, a contrast of 4 points.", "Between 0.5 and 5 eV, a small sphere of it in water absorbs with its most prominent peak at 1.11 eV, where its cross-section for each volume is 12 μm² per μm³ and ε is 0.09 + 8.5i. By 5 eV that cross-section has risen further, to 54. The sphere's plasmon needs ε₁ near −3.5 and a small ε₂.", "From 4.31 eV to 5.17 eV, ε₁ is negative for one polarisation and positive for another, and that is the widest of several such stretches. But to count as hyperbolic it has to be larger in size than ε₂ in both, and no such range is 0.05 eV wide. Within that stretch it comes nearest at 4.94 eV, where ε is 1.7 + 8.0i across c and −1.8 + 7.9i along c."]}, "run_times": {"this_property": ["r²SCAN single point with independent-particle optics (5 atoms, 490 k-points, 245-point k-mesh for the optics, 89 bands, k·p interpolation between the k-points): 41 s on 4 vCPUs (AMD EPYC)."]}}